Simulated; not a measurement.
{"formula": "YAl3N4", "space_group": "Cm", "property": "point defect", "of": {"defect": "Y on Al's site", "site": ["Al", "2a", 0.236, 0, 0.8851]}, "method": {"name": "r²SCAN supercell at one k-point, searched from several starting structures in PBEsol, corrected for its size, and set against HSE06's band edges, with the energies of the states that are stable or nearly so from a larger supercell of 144 atoms", "program": "VASP 6.6.1, with our DFT code for the band edges and the permittivity, and pydefect 0.10.1 for the correction", "known_error": "This sort of defect wasn't checked systematically, but donors' levels deeper than 0.1 eV were 0.4 eV from measured ones on average, and anion vacancies' 0.6 eV; formation energies were 0.5 eV off for Schottky and Frenkel pairs, nearly all in halides, and a like calculation of neutral oxygen vacancies was 0.8 eV off; those tests had no larger supercell."}, "notes": ["The remaining notes are on the crystal's structure and ground state.", "The gap in r²SCAN is typically 20 to 30% too narrow, by our tests."], "caution": "Some of these results are doubtful; see the notes after them.", "structure": {"cell": {"a": 11.845, "b": 3.27, "c": 5.734, "beta": 118.32}, "sites": [["Y", "2a", 0, 0, 0], ["Al", "2a", 0.236, 0, 0.8851], ["Al", "2a", 0.4981, 0, 0.4855], ["Al", "2a", 0.7509, 0, 0.4139], ["N", "2a", 0.0531, 0, 0.6809], ["N", "2a", 0.3038, 0, 0.2897], ["N", "2a", 0.5733, 0, 0.2668], ["N", "2a", 0.7878, 0, 0.784]], "relaxed_in": "r²SCAN", "starting_structure": "an ordered model of a disordered alloy, made by putting other elements into a structure from the Materials Project or the Crystallography Open Database and relaxing it with the learned potential PET-OMat"}, "values": {"host_band_gap_eV": 3.71, "stable_charges": [0], "transition_levels": [], "formation_energy_with_fermi_level_at_valence_band_top_eV": {"0": 0.3, "-1": 4.49}, "formation_energy_with_fermi_level_in_mid_gap_eV": 0.3, "growth_for_these_energies": {"favours_the_defect": "most", "chemical_potentials_from_elements_at_0_K_eV": {"Y": -1.02, "Al": -0.36}, "in_equilibrium_with": ["the phases into which the crystal would decompose, in its place", "solid YN from the Materials Project"]}}, "ground_state": {"method": "r²SCAN", "program": "our DFT code", "energy_above_hull_meV_per_atom": 276, "magnetic_order": "none"}, "notes_on_the_results": {"notes": ["Charges from +2 to −2 were calculated, in a supercell of 72 atoms whose images lie 9.8 Å apart. There, at one mean-value k-point, away from Γ, VASP relaxed 70 defect structures with PBEsol, and then, with r²SCAN, the best at each charge that the defect held. A relaxation stops, often at its first step in the second functional, once it is predicted to gain under 4 meV more in the first or 8 meV in the second, and that gain is counted. One that runs out of steps may have up to 50 meV left. The size correction (after Kumagai and Oba) uses a static permittivity of 9.6 to 11.5 by axis. Each of three sites of Al had its own search through the charges. The numbers here are for the site Al1, on which the defect costs least in r²SCAN, to within 0.1 eV, in mid-gap.", "Aligned by the mean electrostatic potential, HSE06's valence-band top lies 0.68 eV below r²SCAN's, and its conduction-band bottom 0.03 eV above r²SCAN's, whose gap is 3.00 eV with the supercell's settings. Unless it is said below, a deep level stays put while those edges move, so its depth changes by that edge's shift.", "With r²SCAN, VASP also relaxed the states that are stable or nearly so in a larger supercell, of 144 atoms whose images lie 12.4 Å apart, and corrected them likewise. That changed their energies by −0.03 eV at +1 with the hole trapped and −0.04 eV at 0. The results include those changes, while the structures, the relaxation that follows a capture and any other state's energy are the first cell's. Counting from the valence-band top, the first cell alone gave (+1/0) at 0.18 eV. Not all of that is settled.", "No negative state was found to be stable in the gap (though the crossing (0/−1) lies only 0.48 eV inside the conduction band).", "At a charge of 0, it has 4 N at 2.22 to 2.32 Å, where Al had 4 N at 1.91 to 2.06 Å. At a charge of +1 the defect has the localised hole. It is shared by two N, which close from 2.85 to 2.56 Å and hold 28% of its orbital each.", "These energies put the crystal 276 meV per atom above its competing phases of other formulas, so it is taken as level with them, which narrows the chemical potentials' range or fixes them.", "The following capture's numbers are only for information, and aren't settled, since the energy of one of its two charges isn't. At a charge of +1 the defect can capture an electron from the conduction-band bottom, which frees 3.54 eV. The atoms then move, by 2.0 amu^½ Å in mass-weighted distance, and give 0.72 eV to phonons, so the emission peaks at 2.82 eV. Of that relaxation, 0.19 eV is the correction for the cell's size, mostly for the ions' polarisation beyond it. The motion and its forces are only those within the cell. By the forces that set off that motion, the phonons' mean energy is 65 meV, and so the Huang–Rhys factor is 11. That makes the band 0.51 eV wide at half its height in the cold, and 0.55 eV at 300 K. The two states' parabolas cross 2.8 eV up, which is the classical barrier to capture without light. Any error in HSE06's gap passes into these energies.", "The levels on the other sites are only for information, and are from r²SCAN's energies in the first supercell, counted from HSE06's valence-band top. On Al3 it costs 0.06 eV more in mid-gap, and has (+1/0) at 0.39 eV. On Al2 it costs 0.47 eV more in mid-gap, and has (+1/0) at 0.09 eV.", "A hole traps itself beside it by 0.17 eV, and in the perfect crystal by perhaps 0.18 eV, so the defect hardly binds it, and the energy and levels at a charge of +1 aren't counted.", "These numbers aren't settled, and are only for information. With the Fermi level at the valence-band top, the formation energy came out at 1.71 eV at a charge of +2 and 0.14 eV at +1. A localised carrier's energy is from an orbital of the distorted cell without it, and moves with its band edge from r²SCAN to HSE06. Counted from the valence-band top, the runs put the level (+1/0) at 0.17 eV.", "With the Fermi level at the valence-band top, the formation energy is 9.03 eV at a charge of −2. By these runs that charge is never stable, and in a larger cell the defect may not keep it.", "N₂ is taken as no richer than at 1000 K and 1 bar, and all else is at 0 K. No growth is in equilibrium with so unstable a crystal. Its own atoms' chemical potentials are on average 0.28 eV higher than those that are used, and one element's may be several times that, which would shift the formation energies, but not the levels.", "In GaN, two holes that spread as far over their neighbours as this one still came out about 0.2 eV too deep in the larger supercell. An electron that might trap itself beside it wasn't sought. Only the nearest neighbours are listed, so longer bonds may be left out. An element's sites are numbered in the order in which the structure lists them. HSE06 often makes so wide a gap too narrow, by a few tenths of an eV or, in the widest, by over 2 eV, so levels may lie further from one edge or both than is given, and one just inside the true gap may be missed. The edges' error also passes into the formation energies of charged states, and of those with a shallow or localised carrier."]}, "run_times": {"this_property": ["Our DFT code, r²SCAN single point (8 atoms, 96 k-points): 4 s on 4 vCPUs (AMD EPYC).", "Our DFT code, HSE06 single point with band energies (8 atoms, 108 k-points, bands at 3 k-points): 39 s on 16 vCPUs (AMD EPYC).", "Our DFT code, r²SCAN single point with band energies (8 atoms, 225 k-points, bands at 4 k-points): 8 s on 4 vCPUs (AMD EPYC).", "Our DFT code, r²SCAN DFPT Γ-point phonons, permittivity and Born charges with their ground state (8 atoms, 96 k-points, further k-points of its own for the field's response): 10 s on 16 vCPUs (AMD EPYC).", "pydefect, finite-size charge corrections, 92 runs: 2 to 5 s each on 4 vCPUs, summing to 3.4 min.", "Its runs, timed or not, include those on the perfect crystal, and any on an element, but not those behind its hull of competing phases."]}}